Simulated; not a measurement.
{"formula": "Ba2Au", "space_group": "C2/m", "property": "plasma frequency and Fermi velocity", "method": {"name": "r²SCAN+rVV10", "program": "The DFT code and BoltzTraP2 26.3.1", "known_error": "In our tests on 28 metals, its plasma frequencies missed the measured ones by 13% in the median and were mostly too high, most of all in the magnets Fe and FeSn, at 1.7 and 2.6 times the measured."}, "notes": ["BoltzTraP2 interpolated the bands from 614 irreducible k-points. The sums over the Fermi surface are at 300 K, without spin–orbit coupling. The plasma frequency is Drude's, unscreened. All electrons are taken to have one mean free path λ, which isn't calculated. Correlations that make electrons heavier are left out.", "These are the figures of the magnetic order that is given, and can change much with that order."], "caution": "The crystal's structure or ground state is in some doubt; see the notes after the results.", "values": {"plasma_frequency_eV": 2.55, "rms_fermi_velocity_1e5_m_per_s": 3.32, "resistivity_times_mean_free_path_1e-16_ohm_m2": 27.2, "lowest_plasma_frequency_eV": 2.11, "highest_plasma_frequency_eV": 3.04, "resistivity_times_mean_free_path_along_best_axis_1e-16_ohm_m2": 20.2, "resistivity_times_mean_free_path_along_worst_axis_1e-16_ohm_m2": 38.3, "spin_polarisation_of_current_percent": 3}, "structure": {"cell": {"a": 15.364, "b": 4.317, "c": 9.891, "beta": 127.99}, "sites": [["Ba", "4i", 0.0822, 0, 0.407], ["Ba", "4i", 0.3296, 0, 0.922], ["Au", "4i", 0.3801, 0, 0.2996]], "relaxed_in": "r²SCAN+rVV10", "starting_structure": "a calculated one from the Alexandria database"}, "ground_state": {"method": "r²SCAN+rVV10", "program": "dft", "energy_above_hull_meV_per_atom": 5, "magnetic_order": "ferromagnetic", "kind_of_order_is_decided_in_this_method": false}, "notes_on_the_results": {"notes": ["The plasma frequency is 3.04 eV at 12° from the normal to the bc plane, 2.43 along b and 2.11 at 12° from c, with a root mean square of 2.55.", "The resistivity times λ is 20.2 × 10⁻¹⁶ Ω m² at 11° from the normal to the bc plane, 28.7 along b and 38.3 at 11° from c, with a harmonic mean of 27.2.", "The mean plasma frequency is 1.84 eV for the majority spin and 1.78 eV for the minority spin, which add in squares. In these sums the two spins have 0.44 and 0.53 states per eV and atom, with root-mean-square velocities of 3.55 and 3.12 × 10⁵ m/s. With one relaxation time, the current's spin polarisation is 3%, in favour of the majority spin.", "The remaining notes are on the crystal's structure and ground state.", "The magnetic order is undecided, since a rougher run with opposed spins, which are slight within the atomic spheres, ended near or below parallel spins and wasn't followed up. DFT often gives a metal weak moments that the real one lacks, so this one's may not be real."]}, "run_times": {"this_property": ["r²SCAN+rVV10 single point with band energies, 5 runs (6 atoms, 375 k-points, spin-polarised): from 44 s (bands at 320 k-points) to 61 s (bands at 242 k-points) on 16 vCPUs (Intel Xeon), summing to 4.3 min.", "BoltzTraP2, band interpolation and Boltzmann transport, 3 runs (6 atoms, 10 bands): from 3 s (85 irreducible k-points) to 3 s (614 irreducible k-points) on 4 vCPUs (AMD EPYC), summing to 9 s.", "Together these used 69 vCPU-minutes."]}}